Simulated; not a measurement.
{"step": "Ni(CH2CHCH2)(Cp)* → Ni(CH2CHCH)(Cp)* + H*", "covered_by": "H*, 8 in the cell, or 7.6 a nm²", "abbreviations": {"Cp": "cyclopentadienyl, C5H5"}, "face": "δ-Ni₂Si(100)", "about": "Part of a network of reactions for the thermal atomic layer deposition of Ni2Si on itself. The slab was cut from the crystal at rev-vdW-DF2's lattice (a = 5.016, b = 3.715, c = 7.040 Å), and is 6.9 Å thick, with its lowest 44% of atoms held and Ni outermost. In rev-vdW-DF2 it had the lowest surface energy, by only 1 to 3%, of 57 endings of 9 low-index faces that aren't polar, each in its smallest cell, at chemical potentials midway between those of the film's equilibria with its two neighbouring solids. In rev-vdW-DF2's tests of this slab with Cl, CO and an adatom, a finer k-mesh than the energies' moved an energy of adsorption by up to 0.007 eV (0.5%), a wider cell (where the site was the same) by 0.009 eV (0.7%), and more held layers by 0.07 eV (5.0%), where the percentages are of those energies' mean size. The film is taken to be this form of the crystal, though it may grow in another, or be amorphous.", "method": "Plane-wave PAW DFT in our DFT code. rev-vdW-DF2 made the structures and vibrations, from starts that learned potentials proposed, and r²SCAN+rVV10, optB88-vdW and RPBE are single points on those structures. optB88-vdW is close kin to rev-vdW-DF2, so their agreement shows little. RPBE has no dispersion, so it binds large fragments too weakly, to the slab and to each other. A star marks what is adsorbed. Energies are electronic, with no zero-point energy unless they say so. PET-MAD ran with D3 dispersion. The slab is Ni48Si24, with its lowest 32 atoms held, in a cell of 1.05 nm² by 22.5 Å, with a dipole correction. Its k-mesh is 2×2 shifted for structures and 3×3 for energies, which are extrapolated from a Gaussian smearing of 0.2 eV. Each energy had a search for lower electronic states. rev-vdW-DF2's also tested for a magnet, and the other methods have spin only where it found one. In a bond or a structure the slab's atoms are marked (s) and the layer's (l), and z is from the slab's highest atom under the layer alone. Atoms count as bonded within 1.22 times the sum of their covalent radii plus 0.1 Å, and hollows of different stacking aren't told apart. Wavenumbers are with the slab held still, so by the reduced mass the stretch of a bond to one of its atoms is too low, by up to about half where that atom is much the lighter. The layer is held still too, so the stretch of a heavy atom's bond to one of its light atoms can be several times too low. The layer's copies are spectators, and whatever the equation names is added to them. Every structure has that same count, which stay whole on the slab but are arranged anew, and its energy is taken against the layer alone, as its own search arranged it, which needn't be the lowest way. What is added can squeeze the spectators into the rest of a small cell, which can cost more than on a wide face at this coverage. Only a metal atom that is added, bare or in a complex, may bond to spectators, and not if one of its ligands is their like. Any other bond to one counts as another species, and so as another step. Whether such a layer would form, or last at a process's temperature, isn't tested here. Each reactant and product is at its lowest found, in a cell of its own with the whole layer. But Ni(CH2CHCH2)(Cp)* was sought by landing the free molecule, so a lower form may lie behind a barrier. A path may pass through such a form, and the values still count from the given one.", "the_layer_alone_in_rev-vdW-DF2": {"copies_by_their_bonds": {"H to 2 Ni": 4, "H to 1 Ni and 1 Si": 4}}, "search": "The learned potential PET-MAD began 18 scans and 40 guesses with the bonds half made, tried tops in 80 further arrangements of the spectators, and refined the lowest. DFT tried 3 of its lowest paths, and a lower one may exist. Moves between sites, of the spectators too, are taken to be faster than the step.", "known_errors": ["Against 15 barriers of small molecules on Ru, Rh, Ir and NiAl, derived from measurements (three are those of functionals that match molecular beams, one of them RPBE), the mean absolute error was 0.41 eV (46% of the mean size) in rev-vdW-DF2, 0.50 (55%) in r²SCAN+rVV10, 0.35 (39%) in optB88-vdW and 0.16 (18%) in RPBE. On average rev-vdW-DF2 put the 7 from the gas 0.56 eV (77%) too low, the 5 splittings on the surface 0.29 eV (31%) too low and the 3 recombinations 0.28 eV (22%) too high. In rev-vdW-DF2, 29 differences between them of over 0.2 eV (0.87 on average) were 58% off, and 86% had the right sign. So rev-vdW-DF2 missed our pass mark (0.2 eV and 25%, with differences under 50% off and 85% right in sign). RPBE met it. Trends between faces are barely tested. No measured case had a halogen, a precursor or a large ligand, or was on Mo or a silicide.", "In all 26 whole reactions that were checked against tabulated enthalpies (of metal halides, carbonyls and RuO₄), all four methods put the way from the gaseous precursor to the film too far uphill, by a mean 1.6 to 1.9 eV a molecule (47% to 57% of the mean size). Their spread doesn't show this error, and how it's shared among the steps is unknown.", "That check is of clean faces. Among spectators only two values were checked, water's binding among O on Ru and CO's barrier to burning among O on Rh (with 0.44 of a layer, against the measured 0.5), and the mean absolute error was 0.18 eV (20% of the mean size) in rev-vdW-DF2, 0.33 (37%) in r²SCAN+rVV10, 0.18 (21%) in optB88-vdW and 0.27 (30%) in RPBE. These are too few for a pass.", "A lower arrangement may exist. A fragment that is no step's reactant has seldom had such a start.", "Of 161 random states and tops on covered faces, a search twice as long from another seed found one lower by over 0.1 eV for 29 (18%), by 1.12 eV at most, and only a higher one for 25. It found one for 1 of the 2 that had none.", "In 14 random cases with no spin in the narrower cells, VASP's r²SCAN+rVV10 gave the saddles' heights over their two ends within 0.008 eV of this program's on average (1.0% of their mean size), and 0.04 eV at worst."], "outcome": "The top is a saddle that was converged on DFT's forces, with a negative curvature along its mode. DFT relaxations from its two sides gave the structures before and after it. Those could stop at 0.05 eV/Å, so either may be a shelf and no true minimum.", "top_above_the_reactants_eV": {"covered": {"rev-vdW-DF2": 0.99, "r²SCAN+rVV10": 1.02, "optB88-vdW": 1.07, "RPBE": 1.1, "range": "0.11 eV, 11% of their mean size (0.08 eV without RPBE)"}, "clean": {"rev-vdW-DF2": 0.45, "r²SCAN+rVV10": 0.44, "optB88-vdW": 0.53, "RPBE": 0.53}}, "top_above_the_free_molecule_eV": {"covered": {"rev-vdW-DF2": -0.91, "r²SCAN+rVV10": -1.25, "optB88-vdW": -0.71, "RPBE": 1.37, "range": "2.62 eV, 247% of their mean size (0.54 eV without RPBE)", "signs": "differ, but only by RPBE's"}, "clean": {"rev-vdW-DF2": -2.8, "r²SCAN+rVV10": -3.12, "optB88-vdW": -2.57, "RPBE": -0.76}}, "rise_of_the_top_from_the_clean_face_eV": {"rev-vdW-DF2": 1.89, "r²SCAN+rVV10": 1.87, "optB88-vdW": 1.86, "RPBE": 2.13, "range": "0.27 eV, 14% of their mean size (0.03 eV without RPBE)", "signs": "agree"}, "entrance": "PET-MAD pressed the molecule through the layer onto the slab and lifted it off in several ways, and DFT relaxed only the highest point of the lowest one or two, with the height of its centre held and springs that keep its bonds from stretching far, which can raise it. A point whose layer then moved by over 0.8 Å is passed over, so the easiest way in may be lower. It lay 3.0 Å from the slab, and at -0.41 eV against the free molecule in rev-vdW-DF2. So no clear barrier over the gas was seen, but the potential may hide one further in.", "rates": {"about": "By transition-state theory, at kT/h over the highest in free energy of the top and the two sides, with no tunnelling, diffusion or count of equivalent paths. Where two fragments meet, a constant is per site, and is to be multiplied by both coverages. The adsorbate's atoms vibrate harmonically on a rigid slab, with imaginary modes and those under 50 cm⁻¹ raised to that, which understates the entropy of what is loosely bound. They leave out the layer's own vibrations and the entropy of its arrangements. The products apart have no energy here, so no rise to them is counted.", "°C": [200, 300, 400], "forward": {"rev-vdW-DF2_zero_point_change_to_the_top_eV": -0.13, "rev-vdW-DF2_prefactor_over_the_top_at_300_°C_per_s": "6.2e+12", "log10_rate_constant_per_s": {"rev-vdW-DF2": [3.6, 5.3, 6.4], "r²SCAN+rVV10": [3.3, 5.0, 6.2], "optB88-vdW": [2.7, 4.5, 5.8], "RPBE": [2.4, 4.3, 5.6], "range": [1.2, 1.0, 0.8], "range_without_RPBE": [0.9, 0.8, 0.6]}}, "from_the_gas": {"about": "Of an ideal gas that is trapped at every collision, and then either leaves or takes this step, on 15 sites a nm². It assumes a free way to where the path begins, which may be a ready hole in the layer, so the real chance may be orders of magnitude lower.", "collisions_per_site_and_s_at_10_Pa": [6300.0, 5700.0, 5300.0], "log10_chance_per_collision_if_the_way_in_is_free": {"rev-vdW-DF2": [0.0, 0.0, 0.0], "r²SCAN+rVV10": [0.0, 0.0, 0.0], "optB88-vdW": [0.0, -0.1, -0.4], "RPBE": [-19.9, -17.5, -15.7], "range": [19.9, 17.5, 15.7], "range_without_RPBE": [0.0, 0.1, 0.4]}}}, "in_rev-vdW-DF2": {"apart": {"Ni(CH2CHCH2)(Cp)*": "Ni to 4 Ni and 2 Si; C to 2 Ni; C to 1 Ni (×5)", "H*": "H to 1 Ni and 1 Si"}, "along_the_path": {"before": {"eV_against_the_top_on_the_structures_mesh": -0.72, "parting_C2–H3_Å": 1.13, "bonded": "Ni to 4 Ni and 2 Si; C to 2 Ni; C to 1 Ni (×5)"}, "top": {"eV_against_the_top_on_the_structures_mesh": 0.0, "parting_C2–H3_Å": 1.96, "bonded": "Ni to 4 Ni and 2 Si; C to 2 Ni; H to 1 Ni; C to 1 Ni (×4)"}, "after": {"eV_against_the_top_on_the_structures_mesh": -0.1, "parting_C2–H3_Å": 2.8, "bonded": "Ni to 4 Ni and 2 Si; C to 2 Ni; H to 1 Ni and 1 Si; C to 1 Ni (×4)"}}, "at_the_top": {"bonds_to_the_slab_Å": {"Ni1–Si(s)": [2.33, 2.36], "Ni1–Ni(s)": [2.61, 2.71, 2.73, 2.74], "C2–Ni(s)": [1.94, 1.99], "H3–Ni(s)": [1.48], "C10–Ni(s)": [2.19], "C12–Ni(s)": [2.12], "C16–Ni(s)": [2.13], "C18–Ni(s)": [2.17]}, "own_bonds_Å": {"C2–C5": 1.42, "Ni1–C7": 2.06, "C5–C7": 1.43, "C10–C12": 1.41, "Ni1–C14": 2.07, "C12–C14": 1.48, "C14–C16": 1.48, "C10–C18": 1.48, "C16–C18": 1.41}, "bader_charge_e": -0.6, "bader_charges_e": {"Ni1": 0.17, "C2": -0.27, "C5": -0.08, "C7": -0.14, "C10": -0.11, "C12": -0.11, "C14": -0.11, "C16": -0.11, "C18": -0.12}, "work_function_eV": {"the_layer_alone": 5.42, "with_it": 4.23}, "wavenumbers_cm-1": "388i 92 106 125 126 156 181 185 235 250 272 329 343 345 379 466 498 566 587 611 728 734 738 768 771 804 834 868 875 900 928 946 960 969 995 1039 1056 1057 1211 1219 1230 1248 1305 1355 1368 1399 1452 1894 2973 2994 3033 3049 3084 3087 3103 3113 3129", "to_the_nearest_spectators_Å": ["H9–H(l) 1.98", "H3–H(l) 2.06", "H11–H(l) 2.53"], "structure_Å": "Ni1 0.00 0.00 0.69; C2 -0.26 -3.34 1.38; H3 -1.83 -4.47 1.67; H4 0.45 -4.11 1.73; C5 -0.09 -2.08 2.03; H6 0.84 -1.97 2.61; C7 -1.05 -1.03 2.13; H8 -1.03 -0.42 3.04; H9 -2.07 -1.29 1.83; C10 1.95 3.19 1.94; H11 2.16 4.24 2.16; C12 0.71 2.55 2.11; H13 -0.18 3.02 2.54; C14 0.92 1.09 2.19; H15 0.47 0.63 3.07; C16 2.39 0.90 2.13; H17 2.88 0.02 2.54; C18 3.01 2.16 1.94; H19 4.05 2.38 2.18; Ni(s) -0.45 -0.47 -1.83; Ni(s) 1.23 1.38 -1.34; Si(s) 1.76 -0.74 -0.69; Si(s) -0.94 1.71 -0.58; Ni(s) 0.24 -2.49 -0.34; Ni(s) -2.51 0.07 -0.37; Ni(s) -1.72 -3.96 0.28; Ni(s) 0.69 3.40 0.17; Ni(s) 3.26 0.92 0.18; H(l) -3.57 -0.50 0.83; H(l) -2.96 -2.97 0.82; H(l) 3.23 5.91 0.60"}}, "notes": ["Ni(CH2CHCH2)(Cp)* is bound differently on the clean face (Ni to 3 Ni and 2 Si; C to 2 Ni; C to 1 Ni (×5)), so the two faces' values are of unlike states.", "The two faces' tops are bound in unlike ways, so their difference includes a change of path.", "In RPBE the reactant lies above the free molecule at this structure, so barriers and rates from that state mean little there."], "doubts": ["Some of these results are doubtful; see the notes after them."], "notes_on_the_results": {"doubts": ["Ni(CH2CHCH2)(Cp)* has a ring that lies on the surface, and holds its Ni by only one carbon, so it's well on the way to splitting.", "Ni(CH2CHCH2)(Cp)* on the clean face has a ring that lies on the slab, and holds its Ni by only one carbon, so it's well on the way to splitting."]}, "run_times": ["a search for a fragment's layers with the learned potential PET-MAD (97 atoms): 1,831 s on 16 vCPUs (AMD EPYC).", "anneals by molecular dynamics, and relaxations with a learned potential, and not DFT (80 atoms): 147 s on one shared H100.", "relaxations with a learned potential, and not DFT (80 atoms): 1 s on one shared H100.", "rev-vdW-DF2 relaxation of a slab in our DFT code, 5 runs (80 atoms): 53 to 70 s each on 16 vCPUs (AMD EPYC).", "rev-vdW-DF2 single point on a slab in our DFT code, with a search for lower electronic states, 3 runs (80 to 99 atoms): 20 to 374 s each on 16 vCPUs (AMD EPYC, Intel Xeon).", "a search for a fragment's poses with the learned potential PET-MAD (91 atoms): 1,487 s on 16 vCPUs (AMD EPYC).", "a search for a step's saddles with the learned potential PET-MAD, 2 runs (91 to 99 atoms): 1,036 to 1,191 s each on 16 vCPUs (AMD EPYC).", "a search for a fragment's poses among spectators with the learned potential PET-MAD (99 atoms): 1,160 s on 16 vCPUs (AMD EPYC).", "rev-vdW-DF2 search for a saddle and its ends in our DFT code, with the learned potential PET-MAD choosing the steps (99 atoms): 1,360 s on 16 vCPUs (Intel Xeon).", "r²SCAN+rVV10 single point on a slab in our DFT code, with a search for lower electronic states, 2 runs (80 to 99 atoms): 158 to 344 s each on 16 vCPUs (AMD EPYC, Intel Xeon).", "optB88-vdW single point on a slab in our DFT code, with a search for lower electronic states, 2 runs (80 to 99 atoms): 33 to 69 s each on 16 vCPUs (AMD EPYC, Intel Xeon).", "RPBE single point on a slab in our DFT code, with a search for lower electronic states, 2 runs (80 to 99 atoms): 35 to 46 s each on 16 vCPUs (AMD EPYC).", "rev-vdW-DF2 force constants of an adsorbate by finite differences in our DFT code, 4 runs (99 atoms): 499 to 626 s each on 16 vCPUs (Intel Xeon)."]}